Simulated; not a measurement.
{"formula": "B2O3", "space_group": "P3_121", "property": "orbital make-up of the electronic states", "method": {"name": "r²SCAN, with Löwdin's projections of the states", "program": "our DFT code", "known_error": "In our tests on 61 crystals, our DFT code and VASP agreed within 0.05 eV on a centre and 1 point on a share nine times in ten, but another choice of orbitals often changes a share by 10 to 60% of itself, and typically moves a centre by 0.1 eV, or by 0.3 for an early metal's d and 0.7 for a metal's p."}, "notes": ["Our DFT code projects the states on free atoms' orbitals, made orthogonal by Löwdin's method, and our own script averages over energy, so counts and shares are approximate.", "A shell's centre is the mean energy of the middle 80% of its filled states, over all its element's atoms, and its marks are the means around their 10% and 90% points. Its count includes its share of the bonds, so a formally empty shell has one too.", "What a shell has below the lowest energy that is counted, as in the 2s bands of N, O and F, is left out, so its count can be short.", "Energies are from the valence-band top, and states are counted down to −12 eV. A shell may have gaps between its marks, so its centre is a mean and needn't be a level. Weight in a distant band can pull a mark far out, and the centre too.", "The shares of the highest filled and the lowest empty state are means over any states that are degenerate with them. Those within 0.3 eV can differ, since a flatter band nearby can outweigh that state.", "The rest of the states lies in shells that aren't named, such as most elements' outer s, or in no orbital, as between the atoms.", "The remaining notes are on the crystal's structure and ground state.", "The gap in r²SCAN is typically 20 to 30% too narrow, by our tests."], "values": {"filled_shells": {"B 2p": {"electrons_per_atom": 1.1, "centre_eV": -4.69, "lower_mark_eV": -7.4, "upper_mark_eV": -1.8}, "O 2p": {"electrons_per_atom": 4.9, "centre_eV": -2.76, "lower_mark_eV": -7.5, "upper_mark_eV": -0.2}}, "shares_within_0.3_eV_of_the_valence_band_top_percent": {"O 2p": 97, "B 2p": 1, "the rest": 2}, "shares_within_0.3_eV_of_the_conduction_band_bottom_percent": {"B 2p": 84, "O 2p": 11, "the rest": 5}, "shares_of_the_highest_filled_state_percent": {"O 2p": 97, "B 2p": 1, "the rest": 2}, "shares_of_the_lowest_empty_state_percent": {"B 2p": 84, "O 2p": 10, "the rest": 7}}, "structure": {"cell": {"a": 4.344, "c": 8.388}, "sites": [["B", "6c", 0.1675, 0.3973, 0.8914], ["O", "3a", 0.8403, 0, "1/3"], ["O", "6c", 0.1441, 0.5458, 0.4621]], "relaxed_in": "r²SCAN", "starting_structure": "a measured one from the Crystallography Open Database"}, "ground_state": {"method": "r²SCAN", "program": "our DFT code", "energy_above_hull_meV_per_atom": 0, "magnetic_order": "none"}, "run_times": {"this_property": ["Our DFT code, r²SCAN single point with density of states (15 atoms, 147 k-points, 1,575-point k-mesh for the density of states): 11 s on 16 vCPUs (AMD EPYC)."]}}